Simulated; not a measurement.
{"step": "Ni(EtCp)* → Ni(cyclo[C(CHCH3)CHCHCHCH])* + H*", "abbreviations": {"EtCp": "ethylcyclopentadienyl, C7H9"}, "face": "Ni(111)", "about": "Part of a network of reactions for the thermal atomic layer deposition of Ni on itself. The slab was cut from the crystal at rev-vdW-DF2's lattice (a = 3.497 Å), and is 6.1 Å thick, with its lowest 50% of atoms held. It's a magnet in rev-vdW-DF2, with up to 0.7 μB on an atom, and the learned potentials that proposed its structures take no spin. In rev-vdW-DF2's tests of this slab with Cl, CO and an adatom, a finer k-mesh than the energies' moved an energy of adsorption by up to 0.01 eV (0.8%), a wider cell (where the site was the same) by 0.007 eV (0.4%), and more held layers by 0.01 eV (0.6%), where the percentages are of those energies' mean size. r²SCAN+rVV10 makes the clean slab a stronger magnet than rev-vdW-DF2 does (0.81 μB an atom against 0.65), and can stand apart on it: counted from CH₄ and H₂, it puts a C atom 0.48 eV higher, against at most 0.13 on the pure metals without spin.", "method": "Plane-wave PAW DFT in our DFT code. rev-vdW-DF2 made the structures and vibrations, from starts that learned potentials proposed, and r²SCAN+rVV10, optB88-vdW and RPBE are single points on those structures. optB88-vdW is close kin to rev-vdW-DF2, so their agreement shows little, and RPBE has no dispersion, so it binds large fragments too weakly. A star marks what is adsorbed. Each fragment is alone in its cell on a clean face, where a film that grows is crowded and rough. Energies are electronic, with no zero-point energy unless they say so. The slab is Ni64, with its lowest 32 atoms held, in a cell of 0.85 nm² by 25 Å, with a dipole correction. Its k-mesh is 2×2 shifted for structures and 3×3 shifted for energies, which are extrapolated from a Gaussian smearing of 0.2 eV. Each energy had a search for lower electronic states. rev-vdW-DF2's also tested for a magnet, and the other methods have spin only where it found one. Wavenumbers are with the slab held still, so by the reduced mass the stretch of a bond to one of its atoms is too low, by up to about half where that atom is much the lighter. Reactants and products are each at their lowest found, and apart, from runs that aren't among those timed here. Atoms count as bonded within 1.22 times the sum of their covalent radii plus 0.1 Å, and hollows of different stacking aren't told apart.", "search": "The learned potential PET-MAD began 18 scans and 40 guesses with the bonds half made, and refined the lowest, which it also tried at 24 other places. Another learned potential climbed from 32 copies of the lowest tops. DFT tried 4 of the lowest paths, and a lower one may exist. Moves between sites and conformers are taken to be faster than the step. One calculator jumped between all these structures, which is the likely cause of any warning on its trajectory's energy.", "known_errors": ["Against 15 barriers of small molecules on Ru, Rh, Ir and NiAl, derived from measurements (three are those of functionals that match molecular beams, one of them RPBE), the mean absolute error was 0.41 eV (46% of the mean size) in rev-vdW-DF2, 0.50 (55%) in r²SCAN+rVV10, 0.35 (39%) in optB88-vdW and 0.16 (18%) in RPBE. On average rev-vdW-DF2 put the 7 from the gas 0.56 eV (77%) too low, the 5 splittings on the surface 0.29 eV (31%) too low and the 3 recombinations 0.28 eV (22%) too high. In rev-vdW-DF2, 29 differences between them of over 0.2 eV (0.87 on average) were 58% off, and 86% had the right sign. So rev-vdW-DF2 missed our pass mark (0.2 eV and 25%, with differences under 50% off and 85% right in sign). RPBE met it. Trends between faces are barely tested. No measured case had a halogen, a precursor or a large ligand, or was on Mo or a silicide.", "In all 26 whole reactions that were checked against tabulated enthalpies (of metal halides, carbonyls and RuO₄), all four methods put the way from the gaseous precursor to the film too far uphill, by a mean 1.6 to 1.9 eV a molecule (47% to 57% of the mean size). Their spread doesn't show this error, and how it's shared among the steps is unknown.", "A random 162 steps were searched again on PET-MAD alone, about three times as hard and from another seed. In rev-vdW-DF2 its top was over 0.1 eV lower (about 14% of a typical barrier) in 24, and that much higher in 11. Only 10 of the lower ones were converged saddles that lead to the products, and those were at most 0.5 eV lower.", "As a test of the program alone, VASP made r²SCAN+rVV10 single points on the same structures for 1099 steps of smaller fragments without spin. Its barriers differed from our DFT code's by a mean 0.004 eV (0.6% of their mean size), and by at most 0.03."], "outcome": "The top is a saddle that was converged on DFT's forces, with a negative curvature along its mode. DFT relaxations from its two sides gave the structures before and after it. Those could stop at 0.05 eV/Å, so either may be a shelf and no true minimum.", "top_above_the_reactants_eV": {"rev-vdW-DF2": 0.76, "r²SCAN+rVV10": 0.82, "optB88-vdW": 0.84, "RPBE": 1.08, "range": "0.32 eV, 37% of their mean size (0.08 eV without RPBE)"}, "reaction_energy_eV": {"rev-vdW-DF2": -0.07, "r²SCAN+rVV10": 0.04, "optB88-vdW": 0.12, "RPBE": 0.92, "range": "0.99 eV, 344% of their mean size (0.19 eV without RPBE)", "signs": "differ"}, "rates": {"about": "By transition-state theory, at kT/h over the highest in free energy of the top and the two sides, with no tunnelling, diffusion or count of equivalent paths. Where two fragments meet, a constant is per site, and is to be multiplied by both coverages. The adsorbate's atoms vibrate harmonically on a rigid slab, with imaginary modes and those under 50 cm⁻¹ raised to that, which understates the entropy of what is loosely bound.", "°C": [200, 300, 400], "forward": {"rev-vdW-DF2_zero_point_change_to_the_top_eV": -0.17, "rev-vdW-DF2_prefactor_over_the_top_at_300_°C_per_s": "2.0e+12", "log10_rate_constant_per_s": {"rev-vdW-DF2": [5.9, 7.1, 7.9], "r²SCAN+rVV10": [5.2, 6.5, 7.4], "optB88-vdW": [5.0, 6.4, 7.3], "RPBE": [2.5, 4.2, 5.5], "range": [3.4, 2.9, 2.4], "range_without_RPBE": [0.9, 0.7, 0.6]}}, "backward": {"rev-vdW-DF2_zero_point_change_to_the_top_eV": 0.06, "rev-vdW-DF2_prefactor_over_the_top_at_300_°C_per_s": "2.3e+13", "log10_rate_constant_per_s": {"rev-vdW-DF2": [3.7, 5.5, 6.7], "r²SCAN+rVV10": [4.3, 5.9, 7.1], "optB88-vdW": [4.9, 6.4, 7.5], "RPBE": [10.9, 11.4, 11.7], "range": [7.2, 5.9, 5.0], "range_without_RPBE": [1.2, 0.9, 0.8]}}}, "in_rev-vdW-DF2": {"apart": {"Ni(EtCp)*": "Ni to 3 Ni", "Ni(cyclo[C(CHCH3)CHCHCHCH])*": "Ni to 4 Ni; C to 1 Ni (×5)", "H*": "H to 3 Ni"}, "along_the_path": {"before": {"eV_against_the_top_on_the_structures_mesh": -0.74, "parting_C6–H8_Å": 1.11, "bonded": "Ni to 3 Ni"}, "top": {"eV_against_the_top_on_the_structures_mesh": 0.0, "parting_C6–H8_Å": 1.53, "bonded": "Ni to 4 Ni; H to 1 Ni"}, "after": {"eV_against_the_top_on_the_structures_mesh": -0.38, "parting_C6–H8_Å": 2.28, "bonded": "Ni to 3 Ni; C to 1 Ni; H to 3 Ni"}}, "at_the_top": {"bonds_to_the_slab_Å": {"Ni1–Ni(s)": [2.27, 2.27, 2.49, 2.77], "H8–Ni(s)": [1.6]}, "own_bonds_Å": {"C2–C6": 1.52, "Ni1–C9": 2.11, "C6–C9": 1.46, "Ni1–C10": 2.09, "C9–C10": 1.45, "Ni1–C12": 2.09, "C10–C12": 1.42, "Ni1–C14": 2.09, "C12–C14": 1.44, "Ni1–C16": 2.09, "C9–C16": 1.45, "C14–C16": 1.42}, "bader_charge_e": 0.0, "bader_charges_e": {"Ni1": 0.28, "C2": 0.03, "C6": -0.06, "C9": -0.08, "C10": -0.1, "C12": -0.09, "C14": -0.09, "C16": -0.1}, "work_function_eV": {"clean": 5.33, "with_it": 4.12}, "d_band_centre_of_the_bonded_atoms_when_clean_eV": -1.46, "moment_of_the_cell_μB": {"clean": 41.45, "with_it": 41.11}, "largest_move_of_a_slab_atom_Å": 0.38, "wavenumbers_cm-1": "880i 60 66 68 115 131 155 166 216 232 241 286 359 390 433 547 563 627 635 776 781 805 845 871 879 947 1008 1020 1035 1038 1054 1087 1184 1241 1284 1326 1345 1357 1401 1418 1432 1435 1531 2921 2984 2995 3009 3129 3136 3144 3152", "structure_Å": "Ni1 0.00 0.00 1.77; C2 3.99 -1.05 3.19; H3 4.85 -1.64 2.85; H4 3.95 -1.07 4.29; H5 4.15 -0.01 2.87; C6 2.69 -1.61 2.63; H7 2.58 -2.69 2.80; H8 3.26 -1.86 1.23; C9 1.48 -0.89 2.99; C10 0.17 -1.49 3.23; H11 -0.07 -2.54 3.08; C12 -0.71 -0.48 3.68; H13 -1.76 -0.61 3.94; C14 0.01 0.77 3.71; H15 -0.40 1.73 4.00; C16 1.34 0.52 3.29; H17 2.13 1.27 3.19; Ni(s) 2.08 -1.19 0.38; Ni(s) 0.92 1.00 -0.05; Ni(s) -0.40 -1.28 -0.06; Ni(s) -1.56 0.91 0.06"}}, "doubts": ["Some of these results are doubtful; see the notes after them."], "notes_on_the_results": {"doubts": ["Ni(cyclo[C(CHCH3)CHCHCHCH])* has a ring that lies on the slab, and holds its Ni by only one carbon, so it's well on the way to splitting."]}, "run_times": ["a search for a fragment's poses with the learned potential PET-MAD (81 atoms): 590 s on 16 vCPUs (AMD EPYC).", "a search for a step's saddles with the learned potential PET-MAD (81 atoms): 538 s on 16 vCPUs (Intel Xeon).", "rev-vdW-DF2 search for a saddle and its ends in our DFT code, with the learned potential PET-MAD choosing the steps, 2 runs (81 atoms): 711 to 1,910 s each on 16 vCPUs (AMD EPYC).", "rev-vdW-DF2 relaxation of a slab in our DFT code (64 atoms): 78 s on 16 vCPUs (AMD EPYC).", "rev-vdW-DF2 single point on a slab in our DFT code, with a search for lower electronic states, 3 runs (64 to 81 atoms): 123 to 237 s each on 16 vCPUs (AMD EPYC).", "r²SCAN+rVV10 single point on a slab in our DFT code, with a search for lower electronic states, 2 runs (64 to 81 atoms): 859 to 874 s each on 16 vCPUs (AMD EPYC, Intel Xeon).", "optB88-vdW single point on a slab in our DFT code, with a search for lower electronic states, 2 runs (64 to 81 atoms): 463 to 491 s each on 16 vCPUs (Intel Xeon).", "RPBE single point on a slab in our DFT code, with a search for lower electronic states, 2 runs (64 to 81 atoms): 136 to 187 s each on 16 vCPUs (AMD EPYC, Intel Xeon).", "searches for saddles and their ends with a learned potential, and not DFT (81 atoms): 20 s on one shared H100.", "rev-vdW-DF2 force constants of an adsorbate by finite differences in our DFT code, 3 runs (81 atoms): 787 to 1,872 s each on 16 vCPUs (AMD EPYC, Intel Xeon)."]}